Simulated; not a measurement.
{"formula": "Tl2NbCl6", "space_group": "I4/mmm", "property": "magnetic ground state among collinear orders", "method": {"name": "r²SCAN+rVV10", "program": "dft", "known_error": "On insulators without a U in our tests, it told rightly whether a magnet has a net moment or is an antiferromagnet in 124 of 135, missed measured ordered moments by 0.4 μB on average, and gave an order to 9 of 22 that really have none. Its competing phases and elements may have used any of our builds. Put on one zero, their energies agreed within 0.13 meV per atom in nine of ten, but about one magnetic run in fifty ended in another state."}, "notes": ["The moments are spins alone, and a site's is that within a sphere whose radius is about 0.4 of its atom's shortest bond. That holds only a third to three quarters of a 4d or 5d ion's spin.", "The values with spin–orbit coupling rest on a further run, with no atom moved and the spins started along c. All the others leave it out.", "Without a U, the gap in r²SCAN+rVV10 of a compound with moments on an open d shell can be several times too narrow."], "caution": "Some of these results are doubtful; see the notes after them.", "values": {"magnetic_order": "antiferromagnetic", "kind_of_order_is_decided_in_this_method": true, "net_moment_μB_per_formula_unit": 0.0, "site_moments_μB": {"Nb": [0.61, -0.61]}, "with_spin_orbit": {"sizes_of_spin_moments_μB": {"Nb": 0.61}}, "without_it_on_the_same_k_points": {"sizes_of_spin_moments_μB": {"Nb": 0.61}}, "list_of_orders_from_another_structure_or_filling": [{"order": "spins opposed in 7/12 of the Nb–Nb pairs at 6.93 Å", "energy_meV_per_magnetic_atom": -64}, {"order": "spins opposed in half of the Nb–Nb pairs at 6.93 Å", "energy_meV_per_magnetic_atom": -59}, {"order": "the ground state's order (spins opposed in 2/3 of the Nb–Nb pairs at 6.93 Å)", "energy_meV_per_magnetic_atom": -24}, {"order": "parallel spins", "energy_meV_per_magnetic_atom": 0}]}, "structure": {"cell": {"a": 7.169, "c": 9.247}, "sites": [["Tl", "4d", 0, 0.5, 0.25], ["Nb", "2a", 0, 0, 0], ["Cl", "4e", 0, 0, 0.256], ["Cl", "8h", 0.2407, 0.2407, 0]], "relaxed_in": "r²SCAN+rVV10", "starting_structure": "a calculated one, made by putting other elements into a structure from the Materials Project or the Crystallography Open Database and relaxing it with the learned potential PET-OMat"}, "ground_state": {"method": "r²SCAN+rVV10", "program": "dft", "energy_above_hull_meV_per_atom": 0}, "notes_on_the_results": {"notes": ["By their coarse meshes of k-points, the list's energies can be several meV off.", "The crystal's relaxation began in space group Fm-3m with 9 atoms in the primitive cell, and didn't keep that symmetry.", "Spins are opposed in all of the Nb–Nb pairs at 6.86 Å and in none at 7.17 Å. The spins form alternating (001) layers, 4.6 Å apart. In the usual cubic axes of the undistorted crystal, they are (100) layers. With its spins parallel, the net moment is 1.00 μB per formula unit, which counts the spin outside the spheres too.", "This is the lowest state found from nine collinear starts. The list's distances and energies, per Nb, are from rougher runs with fewer k-points, on the structure to which parallel spins first relaxed. With the two compared states relaxed and with the full k-points, this state lies 1.5 meV per Nb below parallel spins. The order that is lowest in the list ends 4.5 meV per Nb above this one. The list leaves out the state without moments, which lies at +194.", "Parallel spins gain 81 meV per Nb on leaving the crystal's symmetry, under which the electrons share a degenerate level's orbitals equally. That comes from filling some of those orbitals rather than others, together with the distortion, and mostly from the filling if the atoms hardly move. The comparison of the orders allows for it.", "The list is from before parallel spins gained 81 meV per Nb, so its differences hold much of that gain, and aren't couplings of the spins."]}}